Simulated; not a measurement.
{"formula": "BeCr2PaO6", "space_group": "P1", "property": "effective masses", "method": {"name": "r²SCAN+U without spin–orbit coupling or phonons, as the bare bands' conductivity masses, averaged over each edge's carriers at 300 K", "program": "The DFT code and BoltzTraP2 26.3.1"}, "notes": ["A carrier's mass is the harmonic mean over directions.", "The distance to the next band is the least at one k-point, among the states within 0.1 eV of the edge.", "The moments are held in their order, which a real crystal may have lost at 300 K. Another order, even of nearly the same energy, can halve or double a heavy mass.", "Values are capped at 50 mₑ. A heavier mass is only rough, and the interpolation's noise can make it far too light.", "These masses can depend strongly on the U, and with the same U two codes differed by a quarter in one of our tests. Real carriers in such a crystal may hop as small polarons, which are left out.", "In reality an actinide's 5f bands are much changed by spin–orbit coupling and by correlation, which are left out, so the figures for any edge that is made of them are only a rough guide.", "The remaining notes are on the crystal's structure and ground state.", "Few compounds of Pa have been made, so a missing competing phase is likelier than usual.", "In our tests on oxides, the gap in r²SCAN with a U missed measured ones by 0.5 eV on average, and was about as often too wide as too narrow.", "With spin–orbit coupling a gap in r²SCAN+U is usually too narrow, so it needn't be nearer the real one than the gap without.", "r²SCAN+U can choose the wrong magnetic order, or give one to a crystal that really has none."], "caution": "Some of these results are doubtful; see the notes after them.", "structure": {"cell": {"a": 5.22, "b": 5.045, "c": 5.528, "alpha": 89.72, "beta": 65.63, "gamma": 60.31}, "sites": [["Be", "1a", 0, 0, 0], ["Cr", "1a", 0.5044, 0.7548, 0.2339], ["Cr", "1a", 0.4875, 0.2757, 0.7582], ["Pa", "1a", 0.9224, 0.5412, 0.6146], ["O", "1a", 0.0606, 0.1157, 0.4202], ["O", "1a", 0.3466, 0.6925, 0.9688], ["O", "1a", 0.3784, 0.5165, 0.4839], ["O", "1a", 0.6247, 0.8974, 0.4798], ["O", "1a", 0.7253, 0.9597, 0.9571], ["O", "1a", 0.9541, 0.3347, 0.9737]], "relaxed_in": "r²SCAN+U (U = 1 eV on Cr)", "starting_structure": "a calculated one from the Alexandria database"}, "values": {"electron_mass_mₑ": 17, "electron_masses_by_direction_mₑ": {"at 11° from [110]": 12, "at 18° from the normal to the ab plane": 16, "at 14° from [1−10]": 30}, "electron_density_of_states_mass_mₑ": 18, "effective_density_of_conduction_states_at_300_K_per_cm3": 1.9e+21, "distance_to_the_next_conduction_band_of_its_spin_eV": 0.01, "hole_mass_mₑ": 7.2, "hole_masses_by_direction_mₑ": {"at 18° from the normal to the bc plane": 2.8, "at 17° from [011]": 20, "at 8° from [01−1]": "over 50"}, "hole_density_of_states_mass_mₑ": 9.8, "effective_density_of_valence_states_at_300_K_per_cm3": 7.7e+20, "distance_to_the_next_valence_band_of_its_spin_eV": 0.97}, "ground_state": {"method": "r²SCAN+U", "program": "dft", "energy_above_hull_meV_per_atom": 291, "magnetic_order": "antiferromagnetic"}, "notes_on_the_results": {"notes": ["Holes: 2.80 mₑ at 18° from the normal to the bc plane, 19.5 at 17° from [011] and 170 at 8° from [01−1], with a harmonic mean of 7.24. Their density-of-states mass, with all bands and valleys, is 9.81 mₑ. At the edge's own wavevector, the next band of its spin lies 1.10 eV lower. Among the states within 0.1 eV of the edge, that vertical distance falls to about 0.97 eV.", "The gap of these bands, 1.45 eV, is well under HSE06's, 2.80, but HSE06 can overstate the gaps of such compounds, so either may be the nearer.", "The magnetic cell is twice as large as the crystal's primitive cell. That folds the bands, so the next band can be the same one, brought from another wavevector.", "The remaining notes are on the crystal's structure and ground state.", "The lowest calculated mixture of competing phases rests on the fitted energy of Cr, with which that metal's compounds are usually off by 0.1 eV for each of its atoms, and seldom by over 0.3. Alloys and other metal-rich compounds of Cr are left out in r²SCAN+U, and one of them might lower the mixture."], "on_the_method": {"known_error": "We have no test on magnets or on bands as narrow as its electrons' and holes', whose masses depend strongly on the functional and the U, and whose real carriers often hop as small polarons."}}, "run_times": {"this_property": ["r²SCAN+U single point with band energies, 5 runs (20 atoms, 196 k-points, spin-polarised): from 2.5 min (bands at 7 k-points) to 5.0 min (bands at 320 k-points) on 16 vCPUs (Intel Xeon), summing to 19 min.", "BoltzTraP2, band interpolation and Boltzmann transport (20 atoms, 16 bands, 381 irreducible k-points): 9 s on 4 vCPUs (AMD EPYC).", "Together these used 5.1 vCPU-hours."]}}